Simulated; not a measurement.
{"formula": "Tl3In3SnBr8", "space_group": "R-3m", "property": "Mössbauer parameters", "of": {"nucleus": "119Sn"}, "method": {"name": "r²SCAN+rVV10", "program": "dft", "known_error": "In our tests its isomer shifts missed 27 measured ones by 0.12 mm/s on average, and its splittings were typically a quarter off, and too large for tin(II)."}, "notes": ["The parameters are for atoms at rest. Velocities are for the γ ray of 23.87 keV. The splitting has the sign of eQVzz, for the excited level's tabulated quadrupole moment Q of −132 mb (Stone, IAEA, INDC(NDS)-0833, 2021).", "The isomer shift is against CaSnO₃ or SnO₂, from the density at the nucleus by a straight line that is fitted to the measured shifts of 27 sites. How well it ranks similar crystals hasn't been tested.", "Spin–orbit coupling is left out, which can move the gradients at and beside Tl, In and Sn. In our tests it moved some heavy elements' by next to nothing, and Bi's in Bi₂Se₃ by over half.", "The remaining notes are on the crystal's structure and ground state.", "Without spin–orbit coupling, the gap in r²SCAN+rVV10 of a halide of Tl or Pb is typically about 10% too narrow.", "With spin–orbit coupling a gap in r²SCAN+rVV10 is usually too narrow, so it needn't be nearer the real one than the gap without."], "values": {"sites": {"Sn": {"isomer_shift_mm_per_s": 4.27, "quadrupole_splitting_mm_per_s": 0.0, "Vzz_1e21_V_per_m2": 0.038, "asymmetry": 0, "Vzz_axis": "along c"}}}, "structure": {"cell": {"a": 9.255, "c": 22.788}, "sites": [["Tl", "9d", 0.5, 0, 0.5], ["In", "9e", 0.5, 0, 0], ["Sn", "3a", 0, 0, 0], ["Br", "6c", 0, 0, 0.2508], ["Br", "18h", 0.1535, 0.8465, 0.076]], "relaxed_in": "r²SCAN+rVV10", "starting_structure": "a calculated one from the Alexandria database"}, "ground_state": {"method": "r²SCAN+rVV10", "program": "dft", "energy_above_hull_meV_per_atom": 83, "magnetic_order": "none"}, "notes_on_the_results": {"notes": ["By Löwdin's projections, Sn's valence shell holds 1.97 s and 1.40 p electrons, of which the p orbital along the axis of Vzz holds 0.47 electrons, and the two across it 0.47 each on average. These counts move charge from anions to cations, so they compare only between sites with like neighbours, and to about 0.03 electron. In our tests an imbalance of under 0.2 electron followed the gradient poorly. In a few test crystals an s electron was worth about +3.6 mm/s of shift, and a p electron −0.4."]}, "run_times": {"this_property": ["r²SCAN+rVV10 single point with electric field gradients (15 atoms, 4×4×4 k-mesh): 53 s on 4 vCPUs (Intel Xeon).", "r²SCAN+rVV10 single point (15 atoms, 4×4×4 k-mesh): 64 s on 4 vCPUs (Intel Xeon).", "Together these used 7.8 vCPU-minutes."]}}